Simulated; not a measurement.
{"formula": "NaTlCa2Cl6", "space_group": "R3", "property": "spin–orbit splittings at the band edges", "method": {"name": "r²SCAN with spin–orbit coupling", "program": "dft", "known_error": "In our tests on 11 semiconductors with no atom heavier than tellurium, r²SCAN's split-off energies were typically 5% under the measured ones (in Carrier and Wei, arXiv:cond-mat/0403409), while its gaps are usually too narrow, and its spin splittings have had only one test against measurement (Sakano et al., arXiv:1205.3005)."}, "notes": ["The bands, and so the gap, were made self-consistent with spin–orbit coupling, with no atom moved.", "Coordinates of k are in the reciprocal axes of the conventional cell.", "The remaining notes are on the crystal's structure and ground state.", "Without spin–orbit coupling, the gap in r²SCAN+rVV10 of a halide of Tl or Pb is typically about 10% too narrow.", "With spin–orbit coupling a gap in r²SCAN+rVV10 is usually too narrow, so it needn't be nearer the real one than the gap without."], "structure": {"cell": {"a": 7.218, "c": 18.503}, "sites": [["Na", "3a", 0, 0, 0], ["Tl", "3a", 0, 0, 0.475], ["Ca", "3a", 0, 0, 0.2053], ["Ca", "3a", 0, 0, 0.6964], ["Cl", "9b", 0.0379, 0.3442, 0.2775], ["Cl", "9b", 0.0927, 0.7437, 0.7755]], "relaxed_in": "r²SCAN+rVV10", "starting_structure": "a calculated one from the Alexandria database"}, "values": {"r²SCAN_gap_without_the_coupling_eV": 4.73, "r²SCAN_gap_with_the_coupling_eV": 4.46, "valence_top_at": "near k = (0.08, −0.03, 1.49)", "conduction_bottom_at": "near k = (0.08, −0.03, 1.49)", "valence_spin_splitting_meV": 3, "valence_spin_splitting_coefficient_α_eV_Å": "under 0.05", "conduction_spin_splitting_meV": 42, "conduction_spin_splitting_coefficient_α_eV_Å": 0.28}, "ground_state": {"method": "r²SCAN+rVV10", "program": "dft", "energy_above_hull_meV_per_atom": 33, "magnetic_order": "none"}, "notes_on_the_results": {"notes": ["Without the coupling, neither edge is a threefold level that lies clear of the other bands, so no split-off energy is given.", "Spins at the valence edge: the band's two branches lie 3.0 meV apart. The edge lies 0.074 Å⁻¹ from the zone-boundary point k = (0, 0, 1.5), where time reversal makes them meet, and 2.0 meV higher than the band there. Near that point they have no splitting that is linear in k, or one with a coefficient under 0.05 eV Å. The fit gives about 0.021, which is too small to be resolved here.", "Spins at the conduction edge: the band's two branches lie 42 meV apart. The edge lies 0.074 Å⁻¹ from the zone-boundary point k = (0, 0, 1.5), where time reversal makes them meet, and 9.5 meV lower than the band there. Near that point they part by 2αk, with a linear coefficient α of 0.28 eV Å across [0 0 1] and next to nothing along it. The spins mix Rashba's pattern with a radial one. Their component along any one axis makes up at most 50% of their squared length, with each direction of k weighted by its splitting squared. Rashba's pattern makes up 80% of the spins' squared length, with the same weights."]}, "run_times": {"this_property": ["r²SCAN single point, 2 runs (10 atoms): 12 s (50 k-points) and 14 s (5×5×5 k-mesh) on 4 vCPUs (Intel Xeon).", "r²SCAN single point with band energies, 2 runs (10 atoms, 50 k-points): 9 s (bands at 3 k-points) and 30 s (bands at 42 k-points) on 4 vCPUs (Intel Xeon).", "r²SCAN+SOC single point with band energies (10 atoms, 50 k-points, with a search for the band edges over many further k-points): 34 s on 16 vCPUs (Intel Xeon).", "Together these used 13 vCPU-minutes."]}}